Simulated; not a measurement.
{"formula": "Ag2Au6Sn", "space_group": "C2/m", "property": "Mössbauer parameters", "of": {"nucleus": "119Sn"}, "method": {"name": "r²SCAN", "program": "dft", "known_error": "In our tests its isomer shifts missed 27 measured ones by 0.12 mm/s on average, and its splittings were typically a quarter off, and too large for tin(II)."}, "notes": ["The parameters are for atoms at rest. Velocities are for the γ ray of 23.87 keV. The splitting has the sign of eQVzz, for the excited level's tabulated quadrupole moment Q of −132 mb (Stone, IAEA, INDC(NDS)-0833, 2021).", "The isomer shift is against CaSnO₃ or SnO₂, from the density at the nucleus by a straight line that is fitted to the measured shifts of 27 sites. How well it ranks similar crystals hasn't been tested.", "Spin–orbit coupling is left out, which can move the gradients at and beside Au and Sn. In our tests it moved some heavy elements' by next to nothing, and Bi's in Bi₂Se₃ by over half.", "Where the asymmetry is near 1, the signs and Vzz's axis say little."], "structure": {"cell": {"a": 5.002, "b": 15.079, "c": 4.994, "beta": 119.03}, "sites": [["Ag", "4g", 0, 0.1692, 0], ["Au", "4i", 0.3319, 0, 0.1663], ["Au", "8j", 0.1659, 0.3316, 0.3338], ["Sn", "2c", 0, 0, 0.5]], "relaxed_in": "r²SCAN", "starting_structure": "a calculated one from the Alexandria database"}, "values": {"sites": {"Sn": {"isomer_shift_mm_per_s": 2.16, "quadrupole_splitting_mm_per_s": 0.4, "Vzz_1e21_V_per_m2": 4.16, "asymmetry": 0.99}}}, "ground_state": {"method": "r²SCAN", "program": "dft", "energy_above_hull_meV_per_atom": 54, "magnetic_order": "none"}, "notes_on_the_results": {"notes": ["At Sn the asymmetry is so near 1 that the quadrupole splitting and Vzz have no sign.", "By Löwdin's projections, Sn's valence shell holds 1.67 s and 2.98 p electrons, of which the p orbital along the axis of Vzz holds 0.97 electrons, and the two across it 1.01 each on average. These counts move charge from anions to cations, so they compare only between sites with like neighbours, and to about 0.03 electron. In our tests an imbalance of under 0.2 electron followed the gradient poorly. In a few test crystals an s electron was worth about +3.6 mm/s of shift, and a p electron −0.4.", "The remaining notes are on the crystal's structure and ground state.", "Another structure of this formula, one from Alexandria in space group C2/m too but with its atoms arranged differently, lies 9 meV per atom below the crystal."]}, "run_times": {"this_property": ["r²SCAN single point with electric field gradients, 2 runs (9 atoms): 24 s (2,816 k-points) and 49 s (1,404 k-points) on 16 vCPUs.", "r²SCAN single point (9 atoms, 600 k-points): 32 s on 16 vCPUs (Intel Xeon).", "Together these used 28 vCPU-minutes."]}}